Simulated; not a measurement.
{"formula": "ErCrTeO6", "space_group": "P-31c", "property": "band gap and magnetic moments under pressure", "method": {"name": "r²SCAN+U (U = 1 eV on Cr), from cells of slightly less and more volume with the shape and atoms relaxed, at 0 K", "program": "our DFT code", "known_error": "In our tests of r²SCAN on nine mostly stiff crystals without moments, the gap's dE/d ln V was on average 1.0 eV from the measured one and its dE/dP 7 meV per GPa, though a soft crystal's error per GPa can be many times that, and those tests say nothing of a magnet's slopes; none of those tests used our PAW files with 4f in the core."}, "notes": ["With 4f held in the core, the band edges are those of the other electrons, and the real crystal may have a 4f level between them.", "The slopes leave out spin–orbit coupling, which can change them.", "The remaining notes are on the crystal's structure and ground state.", "Er is calculated as trivalent, with its 4f electrons held in the core, so their moment and levels are left out. Its PAW file is pslibrary's, regenerated with an added f projector that was set by agreement with VASP.", "In our tests on oxides, the gap in r²SCAN with a U missed measured ones by 0.5 eV on average, and was about as often too wide as too narrow.", "The ground state's values with spin–orbit coupling are our DFT code's without it, plus the changes that VASP finds in r²SCAN+U, since our DFT code can't add it with our PAW files that hold 4f electrons in the core.", "r²SCAN+U can choose the wrong magnetic order, or give one to a crystal that really has none."], "caution": "Some of these results are doubtful; see the notes after them.", "values": {"gap_slope_with_pressure_meV_per_GPa": 21.2, "gap_slope_with_log_volume_eV": -3.49, "least_direct_gap_slope_with_log_volume_eV": null, "log_moment_slope_with_log_volume": 0.12, "hydrostatic_bulk_modulus_GPa": 165}, "structure": {"cell": {"a": 5.108, "c": 9.597}, "sites": [["Er", "2b", 0, 0, 0], ["Cr", "2c", "1/3", "2/3", 0.25], ["Te", "2d", "2/3", "1/3", 0.25], ["O", "12i", 0.009, 0.3633, 0.639]], "relaxed_in": "r²SCAN+U (U = 1 eV on Cr)", "starting_structure": "a calculated one from the Materials Project"}, "ground_state": {"method": "r²SCAN+U", "program": "our DFT code", "energy_above_hull_meV_per_atom": 0, "band_gap_eV": 3.19, "band_gap_with_spin_orbit_eV": 3.18, "magnetic_order_without_4f_moments": "antiferromagnetic"}, "notes_on_the_results": {"notes": ["With 2% less and more volume (steps of 0.02 in ln V), and the shape and atoms relaxed, in the same magnetic order, the pressure changes by +3.43 and −3.15 GPa, which is a bulk modulus of 165 GPa. Each 1% of volume changes a by 0.23% and c by 0.54%.", "The r²SCAN+U gap changes by +69 meV when squeezed and by −70 meV when stretched, so dE/d ln V is −3.49 eV and dE/dP is 21.2 meV per GPa.", "The least direct gap changes by +47 meV when squeezed and by −74 meV when stretched. Those make no single slope. The squeezed side alone gives a dE/d ln V of −2.34 eV and the stretched side −3.72, and neither counts as a result.", "The integral of the spin density's size, which is 0.35 μB per atom, changes by −0.25% when squeezed and by +0.25% when stretched, so d ln m/d ln V is 0.12.", "The remaining notes are on the crystal's structure and ground state.", "Learned potentials relaxed some other structures of this formula and put them higher, and DFT didn't calculate them, so one may still be lower."]}, "run_times": {"this_property": ["Our DFT code, r²SCAN+U relaxation in a fixed cell, 7 runs (36 atoms, 90 k-points, spin-polarised): from 80 s (4 steps) to 2.0 min (5 steps) on 16 vCPUs (AMD EPYC), summing to 11 min.", "Our DFT code, r²SCAN+U single point with band energies, 3 runs (36 atoms, 90 k-points, bands at 63 k-points, spin-polarised): 61 to 75 s each on 16 vCPUs (AMD EPYC), summing to 3.4 min.", "Together these used 4.0 vCPU-hours."]}}